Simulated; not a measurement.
{"formula": "CaMg4Sn2", "space_group": "P4_2/mnm", "property": "surface energy and work function", "of": {"face": "(1 1 0)", "terminations": ["2 Mg, with Sn at 1.02 Å beneath it as cut", "Ca2Sn2, with 2 Mg at 1.57 Å beneath it as cut"]}, "method": {"name": "r²SCAN on a slab", "program": "dft", "known_error": "In our r²SCAN tests, work functions were 0.2 eV too low on average and up to 0.7 (37 faces of 16 crystals), and five elements' mean surface energies within 21% of measurement; compounds' are untested."}, "notes": ["The surface stress is rough: in our test on one face of a metal, it went from 0.8 to 1.9 N/m with the mesh and the thickness.", "The cut breaks 21.1 Ca–Mg (3.85 to 3.89 Å), 10.6 Mg–Sn (2.91 to 2.92 Å), 5.3 Ca–Sn (3.45 to 3.65 Å) and 3.5 Mg–Mg (3.15 Å) bonds per nm², for the two new faces together.", "The slab's two sides differ, so its energy and stress are their means, and any pair of numbers is in the order of the terminations.", "The slab is bare and stoichiometric. A learned potential (PET-OMat) chose its cut and starting positions, from which r²SCAN relaxed it, with its middle held. A reconstruction may have been missed, and no other thickness was tried.", "The values leave out spin–orbit coupling."], "structure": {"cell": {"a": 8.817, "c": 4.558}, "sites": [["Ca", "2a", 0, 0, 0], ["Mg", "8i", 0.1552, 0.5924, 0], ["Sn", "4f", 0.2924, 0.2924, 0]], "relaxed_in": "r²SCAN", "starting_structure": "a calculated one from the Alexandria database", "slab": {"atoms": 28, "thickness_A": 12.5, "surface_cell": {"a": 4.56, "b": 12.47, "gamma": 90.0}}}, "values": {"mean_surface_energy_J_per_m2": 0.74, "work_function_eV": [3.39, 3.51], "mean_tensile_surface_stress_averaged_over_directions_N_per_m": 0.3, "outer_atoms_move_out_from_slab_middle_A": [{"Mg": -0.07}, {"Ca": {"least": -0.37, "greatest": -0.25}, "Sn": 0.0}]}, "ground_state": {"method": "r²SCAN", "program": "dft", "energy_above_hull_meV_per_atom": 54, "magnetic_order": "none"}, "notes_on_the_results": {"notes": ["Another cut of this face gives 0.74 J/m², as the mean of its two sides."]}, "run_times": {"this_property": ["The learned potential PET-OMat, first guess at the structure, which DFT may not use (14 atoms): 12 s on 4 vCPUs (AMD EPYC).", "The learned potential PET-OMat, screening and relaxations of candidate slabs, 5 runs: from 60 s (at most 112 atoms, 1 face) to 5.1 min (at most 112 atoms, 11 faces) on 16 vCPUs, summing to 12 min.", "r²SCAN relaxation in a fixed cell, 5 runs (cell with vacuum): from 53 s (28 atoms, 24 k-points, 4 steps) to 2.8 min (56 atoms, 24 k-points, 7 steps) on 16 vCPUs (Intel Xeon), summing to 9.6 min.", "r²SCAN single point, 9 runs: from 13 s (14 atoms, 672 k-points) to 3.3 min (56 atoms, 48 k-points, cell with vacuum) on 16 vCPUs, summing to 12 min.", "r²SCAN single point (14 atoms, 660 k-points): 2.9 min on 4 vCPUs (Intel Xeon 6975P-C).", "Together these used 9.1 vCPU-hours.", "These runs were for 5 cuts of its faces together."]}}